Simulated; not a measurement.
{"formula": "SnMoO4", "space_group": "I4_1md", "property": "lattice thermal conductivity", "of": {"temperature_K": 600}, "method": {"name": "the phonons' Boltzmann equation with three-phonon, four-phonon and isotope scattering but none by electrons or spins, and wave-like tunnelling between branches, on forces from r²SCAN", "program": "The DFT code, phono3py 4.13 and FourPhonon 1.3, with our own scripts for the force constants", "known_error": "In our test on six metals, against the lattice's part in published calculations that have the electrons' scattering, three came within 15% and three were about 2 to 4 times too high, and four carbides and nitrides that we checked for their high values were 4 to 9 times too high."}, "notes": ["The crystal is taken as perfectly ordered, and any mixing of its elements on one kind of site, as in a solid solution, would usually lower the conductivity, and greatly if their masses differ widely.", "The conductivity is a mean over directions, for the perfect lattice as it is at 0 K, whether or not that survives to this temperature.", "The force constants were fitted to the forces in 118 randomly displaced supercells, without the long-range forces of Born charges, which need a gap.", "The forces are those of the ferromagnetic state that was calculated, at 0 K. Heat that the spins carry is left out, and so is their scattering of phonons. That scattering would lower the lattice's part, above all where the spins are disordered.", "In r²SCAN the crystal has no gap, or one of under 0.1 eV. Heat that electrons carry, which is most of a good metal's, is left out, and so is their scattering of phonons. In our test, InAs, InSb and black phosphorus, whose calculated gaps are under 0.1 eV, came within 13% of their measured conductivities. Cu, TiC and θ-TaN came within 15% of the lattice's part in published calculations that have that scattering, but W was 4 times as high. Al was about 2 to 3.5 times as high as published even without it. TiN, HfN, TaC and NbC, which were checked for their high values, were 4 to 9 times as high as published lattice parts.", "The strongest bonds set the cubic forces' share, which says little of a loosely held atom.", "The carriers' medians are weighted by the heat that each mode carries, and that of the free path needn't be the product of the other two. These medians follow whichever modes still carry the heat, so more scattering can raise them.", "Branches are counted from the lowest at each wavevector.", "The phonons' mesh has 686 wavevectors, and a listed mode's share of the heat is that of all its equivalent wavevectors together. The modes nearest Γ also stand for the longer waves that the mesh misses, so their shares, and those of the lowest frequencies, depend on the mesh.", "Tunnelling between branches is in the conductivity, and is left out of the shares of the heat and of the medians.", "The grains' walls are taken to scatter every phonon. The values by axis within one grain have the bulk crystal's tunnelling.", "An element's sites are numbered in the order in which the structure lists them.", "The heat capacity and the diffusivity too are the vibrations' alone.", "The supercells' electrons are smeared by 0.2 eV, which weakens any anomaly that comes from the Fermi surface.", "Wavevectors q are in the reciprocal axes of the conventional cell.", "The values leave out spin–orbit coupling.", "The remaining notes are on the crystal's structure and ground state.", "Without a U, r²SCAN can turn an insulating oxide or halide with moments into a metal.", "r²SCAN can give a metal moments that are too large, or that the real one lacks, and can choose the wrong order."], "values": {"conductivity_W_per_m_K": 12, "conductivity_by_axis_W_per_m_K": {"a": 11, "b": 11, "c": 14}, "isotopically_pure_conductivity_W_per_m_K": 12, "conductivity_in_100_nm_grains_W_per_m_K": 8.2, "conductivity_by_axis_within_one_100_nm_grain_W_per_m_K": {"a": 7.6, "b": 7.6, "c": 9.5}, "frequency_below_which_heat_is_carried_in_100_nm_grains_cm-1": {"50%": 112, "90%": 235}, "percent_of_heat_by_the_lowest_three_branches_in_100_nm_grains": 63, "lattice_thermal_diffusivity_mm2_per_s": 3.7, "isochoric_heat_capacity_MJ_per_m3_K": 3.26, "heat_carriers": {"median_free_path_nm": 34, "median_speed_km_per_s": 3.7, "median_lifetime_ps": 8.3, "percent_of_heat_capacity_that_carries_half_the_heat": 1.3}, "frequency_below_which_heat_is_carried_cm-1": {"50%": 90, "90%": 209}, "percent_of_heat_by_frequency_cm-1": {"0 to 50": 17, "50 to 100": 42, "100 to 150": 19, "150 to 200": 11, "200 to 250": 5, "250 to 300": 3, "over 300": 3}, "percent_of_heat_by_branch": {"1": 32, "2": 22, "3": 20, "4": 2, "5": 6, "6": 3, "7 to 36": 14}, "modes_that_carry_the_most_heat": [{"branch": 3, "at": "q = (0, 0, 1/7)", "equivalent_wavevectors": 2, "frequency_cm-1": 61, "speed_km_per_s": 8.1, "lifetime_ps": 38, "percent_of_heat": 3.6}, {"branch": 3, "at": "q = (1/7, 0, 1/7)", "equivalent_wavevectors": 8, "frequency_cm-1": 80, "speed_km_per_s": 7.5, "lifetime_ps": 12, "percent_of_heat": 3.3}, {"branch": 3, "at": "q = (1/7, 1/7, 1/7)", "equivalent_wavevectors": 8, "frequency_cm-1": 90, "speed_km_per_s": 7.1, "lifetime_ps": 13, "percent_of_heat": 2.7}, {"branch": 2, "at": "q = (1/7, 0, 0)", "equivalent_wavevectors": 4, "frequency_cm-1": 28, "speed_km_per_s": 3.8, "lifetime_ps": 63, "percent_of_heat": 2.5}, {"branch": 1, "at": "q = (1/7, 0, 0)", "equivalent_wavevectors": 4, "frequency_cm-1": 17, "speed_km_per_s": 2.4, "lifetime_ps": 160, "percent_of_heat": 2.5}, {"branch": 3, "at": "q = (1/7, 0, 0)", "equivalent_wavevectors": 4, "frequency_cm-1": 59, "speed_km_per_s": 8.0, "lifetime_ps": 14, "percent_of_heat": 2.3}, {"branch": 1, "at": "q = (1/7, 0, 1/7)", "equivalent_wavevectors": 8, "frequency_cm-1": 34, "speed_km_per_s": 3.5, "lifetime_ps": 38, "percent_of_heat": 2.2}, {"branch": 1, "at": "q = (1/7, 1/7, 1/7)", "equivalent_wavevectors": 8, "frequency_cm-1": 46, "speed_km_per_s": 3.6, "lifetime_ps": 40, "percent_of_heat": 2.2}], "heat_capacity_weighted_anharmonic_linewidth_percent_of_frequency": 2.1, "cubic_forces_at_classical_thermal_displacements_percent_of_harmonic": 20, "four_phonon_percent_of_heat_carrying_phonons_scattering": 5, "tunnelling_percent_of_conductivity": 5}, "structure": {"cell": {"a": 6.639, "c": 6.411}, "sites": [["Sn", "4a", 0, 0, 0], ["Mo", "4a", 0, 0, 0.5002], ["O", "8b", 0, 0.1931, 0.2509], ["O", "8b", 0, 0.1977, 0.7454]], "relaxed_in": "r²SCAN", "starting_structure": "a calculated one, made by putting other elements into a structure from the Materials Project or the Crystallography Open Database and relaxing it with the learned potential PET-OMat"}, "ground_state": {"method": "r²SCAN", "program": "dft", "energy_above_hull_meV_per_atom": 72, "magnetic_order": "ferromagnetic"}, "notes_on_the_results": {"notes": ["The conductivity would be 6% higher without four-phonon scattering, and 1% higher in the relaxation-time approximation.", "Our own correction for the longest sound waves, which phono3py's mesh samples poorly, gives 11% of the conductivity.", "Tunnelling isn't calculated again for the mean values without four-phonon scattering, with one isotope of each element and in grains, but is held at 0.60 W/(m K).", "By the fitted force constants, the lowest optical mode at Γ is 125 cm⁻¹, moving the atoms mostly perpendicular to c, with 44% of its kinetic energy on Sn, 34% on Mo and 22% on O (14% on O2); and the lowest mode of the waves that double the cell, at the zone-boundary point q = (0, 0, 1), is 83 cm⁻¹, moving the atoms mostly perpendicular to c, with 59% of its kinetic energy on Sn, 31% on Mo and 10% on O.", "A separate calculation of its harmonic spectrum, by frozen waves, found no imaginary mode at its own wavevectors."]}, "run_times": {"this_property": ["Drawing of randomly displaced supercells: 2 s on 4 vCPUs (AMD EPYC).", "r²SCAN single point, 122 runs (spin-polarised): from 26 s (36 atoms, 45 k-points) to 2.3 min (60 atoms, 72 k-points) on 16 vCPUs (AMD EPYC), summing to 1.9 h.", "phono3py and FourPhonon, phonon Boltzmann transport with three-phonon scattering and randomly sampled four-phonon processes, after a fit of force constants to given forces (12 atoms, 686 three-phonon q-points): 3.4 min on 16 vCPUs (AMD EPYC).", "Together these used 31 vCPU-hours."]}}